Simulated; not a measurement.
{"series": "dissociative adsorption, as the site changes (reaction: GeH₄(g) → GeH₃* + H*; crystal: Si; face: (001)-2×1; cover of the other sites: none)", "what_changes": "the site", "about": "These values are gathered from the members' own records, and the series may have further members that aren't given here. A pair of members is compared in the methods that have both. The methods disagree on it if two put it in opposite orders, each by more than any stated margin, and it's otherwise too close to tell if one is within that margin. Signs are counted likewise. A percentage is null where the mean size is within the margin. Agreement between methods doesn't show that they're right.", "quantities": [{"quantity": "the barrier from the lowest earlier minimum on the surface to the saddle, in eV", "methods_and_checks": ["Plane-wave PAW DFT on slabs in the DFT code, with no zero-point terms. A learned potential proposed the structures, r²SCAN+rVV10 converged them, and any other method is a single point on those. This sort of step missed our check against measurements. Against 3 measured activation energies of hydrides' and HCl's sticking on Si(001) and Ge(001), with zero-point terms added and the lowest of our mechanisms for each, r²SCAN+rVV10 was off by 0.33 eV on average (98% of their mean size), and too low in each. On the same structures the error was 0.26 eV (77%) in HSE06-D3(BJ), 0.21 eV (62%) in rev-vdW-DF2, 0.19 eV (57%) in RPBE. An apparent activation energy of sticking is only a rough measure of the saddle's energy from the gas. RPBE has no dispersion term, so can put a state that dispersion binds, as it does a large adsorbed molecule, far too high. The methods' agreement is therefore also counted without it."], "members": [{"member": "at facing atoms of two dimer rows (bare Si and bare Si)", "note": "Its own record lists a doubt.", "r²SCAN+rVV10": 0.02, "HSE06-D3(BJ)": 0.01, "rev-vdW-DF2": 0.02, "RPBE": 0.1}, {"member": "at neighbouring atoms of two dimers in one row (bare Si and bare Si)", "note": "Its own record lists a doubt.", "r²SCAN+rVV10": 0.33, "HSE06-D3(BJ)": 0.39, "rev-vdW-DF2": 0.31, "RPBE": 0.4}, {"member": "at the two atoms of one dimer (bare Si and bare Si)", "r²SCAN+rVV10": 0.32, "HSE06-D3(BJ)": 0.33, "rev-vdW-DF2": 0.34, "RPBE": 0.34}], "agreement": {"margin": 0.03, "all methods but RPBE": {"on_each_member's_sign": {"agree": 2, "disagree": 0, "too_close_to_tell": 1}, "on_each_pair's_order": {"agree": 2, "disagree": 0, "too_close_to_tell": 1}}, "all methods": {"on_each_member's_sign": {"agree": 2, "disagree": 0, "too_close_to_tell": 1}, "on_each_pair's_order": {"agree": 2, "disagree": 0, "too_close_to_tell": 1}}, "HSE06-D3(BJ) against r²SCAN+rVV10": {"on_each_member's_sign": {"agree": 2, "disagree": 0, "too_close_to_tell": 1}, "on_each_pair's_order": {"agree": 2, "disagree": 0, "too_close_to_tell": 1}, "mean_difference": 0.02, "mean_absolute_difference_as_percent_of_the_mean_size": 11.9, "mean_absolute_difference_in_changes_between_members_as_percent_of_their_mean_size": 22.6}, "rev-vdW-DF2 against r²SCAN+rVV10": {"on_each_member's_sign": {"agree": 2, "disagree": 0, "too_close_to_tell": 1}, "on_each_pair's_order": {"agree": 2, "disagree": 0, "too_close_to_tell": 1}, "mean_difference": 0.0, "mean_absolute_difference_as_percent_of_the_mean_size": 6.0, "mean_absolute_difference_in_changes_between_members_as_percent_of_their_mean_size": 12.9}, "RPBE against r²SCAN+rVV10": {"on_each_member's_sign": {"agree": 2, "disagree": 0, "too_close_to_tell": 1}, "on_each_pair's_order": {"agree": 2, "disagree": 0, "too_close_to_tell": 1}, "mean_difference": 0.0567, "mean_absolute_difference_as_percent_of_the_mean_size": 25.4, "mean_absolute_difference_in_changes_between_members_as_percent_of_their_mean_size": 19.4}}}, {"quantity": "the largest rise on the whole way from the reactants to the products, any desorption included, in eV", "methods_and_checks": ["Plane-wave PAW DFT on slabs in the DFT code, with no zero-point terms. A learned potential proposed the structures, r²SCAN+rVV10 converged them, and any other method is a single point on those. This sort of step missed our check against measurements. Against 3 measured activation energies of hydrides' and HCl's sticking on Si(001) and Ge(001), with zero-point terms added and the lowest of our mechanisms for each, r²SCAN+rVV10 was off by 0.33 eV on average (98% of their mean size), and too low in each. On the same structures the error was 0.26 eV (77%) in HSE06-D3(BJ), 0.21 eV (62%) in rev-vdW-DF2, 0.19 eV (57%) in RPBE. An apparent activation energy of sticking is only a rough measure of the saddle's energy from the gas. RPBE has no dispersion term, so can put a state that dispersion binds, as it does a large adsorbed molecule, far too high. The methods' agreement is therefore also counted without it."], "members": [{"member": "at facing atoms of two dimer rows (bare Si and bare Si)", "note": "Its own record lists a doubt.", "r²SCAN+rVV10": 0.02, "HSE06-D3(BJ)": 0.01, "rev-vdW-DF2": 0.02, "RPBE": 0.22}, {"member": "at neighbouring atoms of two dimers in one row (bare Si and bare Si)", "note": "Its own record lists a doubt.", "r²SCAN+rVV10": 0.33, "HSE06-D3(BJ)": 0.39, "rev-vdW-DF2": 0.31, "RPBE": 0.4}, {"member": "at the two atoms of one dimer (bare Si and bare Si)", "r²SCAN+rVV10": 0.32, "HSE06-D3(BJ)": 0.33, "rev-vdW-DF2": 0.34, "RPBE": 0.34}], "agreement": {"margin": 0.03, "all methods but RPBE": {"on_each_member's_sign": {"agree": 2, "disagree": 0, "too_close_to_tell": 1}, "on_each_pair's_order": {"agree": 2, "disagree": 0, "too_close_to_tell": 1}}, "all methods": {"on_each_member's_sign": {"agree": 2, "disagree": 0, "too_close_to_tell": 1}, "on_each_pair's_order": {"agree": 2, "disagree": 0, "too_close_to_tell": 1}}, "HSE06-D3(BJ) against r²SCAN+rVV10": {"on_each_member's_sign": {"agree": 2, "disagree": 0, "too_close_to_tell": 1}, "on_each_pair's_order": {"agree": 2, "disagree": 0, "too_close_to_tell": 1}, "mean_difference": 0.02, "mean_absolute_difference_as_percent_of_the_mean_size": 11.9, "mean_absolute_difference_in_changes_between_members_as_percent_of_their_mean_size": 22.6}, "rev-vdW-DF2 against r²SCAN+rVV10": {"on_each_member's_sign": {"agree": 2, "disagree": 0, "too_close_to_tell": 1}, "on_each_pair's_order": {"agree": 2, "disagree": 0, "too_close_to_tell": 1}, "mean_difference": 0.0, "mean_absolute_difference_as_percent_of_the_mean_size": 6.0, "mean_absolute_difference_in_changes_between_members_as_percent_of_their_mean_size": 12.9}, "RPBE against r²SCAN+rVV10": {"on_each_member's_sign": {"agree": 2, "disagree": 0, "too_close_to_tell": 1}, "on_each_pair's_order": {"agree": 2, "disagree": 0, "too_close_to_tell": 1}, "mean_difference": 0.0967, "mean_absolute_difference_as_percent_of_the_mean_size": 43.3, "mean_absolute_difference_in_changes_between_members_as_percent_of_their_mean_size": 58.1}}}, {"quantity": "the saddle's energy from the gas, in eV", "methods_and_checks": ["Plane-wave PAW DFT on slabs in the DFT code, with no zero-point terms. A learned potential proposed the structures, r²SCAN+rVV10 converged them, and any other method is a single point on those. This sort of step missed our check against measurements. Against 3 measured activation energies of hydrides' and HCl's sticking on Si(001) and Ge(001), with zero-point terms added and the lowest of our mechanisms for each, r²SCAN+rVV10 was off by 0.33 eV on average (98% of their mean size), and too low in each. On the same structures the error was 0.26 eV (77%) in HSE06-D3(BJ), 0.21 eV (62%) in rev-vdW-DF2, 0.19 eV (57%) in RPBE. An apparent activation energy of sticking is only a rough measure of the saddle's energy from the gas. RPBE has no dispersion term, so can put a state that dispersion binds, as it does a large adsorbed molecule, far too high. The methods' agreement is therefore also counted without it."], "members": [{"member": "at facing atoms of two dimer rows (bare Si and bare Si)", "note": "Its own record lists a doubt.", "r²SCAN+rVV10": -0.46, "HSE06-D3(BJ)": -0.6, "rev-vdW-DF2": -0.4, "RPBE": 0.22}, {"member": "at neighbouring atoms of two dimers in one row (bare Si and bare Si)", "note": "Its own record lists a doubt.", "r²SCAN+rVV10": -0.12, "HSE06-D3(BJ)": -0.14, "rev-vdW-DF2": -0.09, "RPBE": 0.36}, {"member": "at the two atoms of one dimer (bare Si and bare Si)", "r²SCAN+rVV10": -0.13, "HSE06-D3(BJ)": -0.21, "rev-vdW-DF2": -0.06, "RPBE": 0.3}], "agreement": {"margin": 0.03, "all methods but RPBE": {"on_each_member's_sign": {"agree": 3, "disagree": 0}, "on_each_pair's_order": {"agree": 2, "disagree": 0, "too_close_to_tell": 1}}, "all methods": {"on_each_member's_sign": {"agree": 0, "disagree": 3}, "on_each_pair's_order": {"agree": 2, "disagree": 0, "too_close_to_tell": 1}}, "HSE06-D3(BJ) against r²SCAN+rVV10": {"on_each_member's_sign": {"agree": 3, "disagree": 0}, "on_each_pair's_order": {"agree": 2, "disagree": 0, "too_close_to_tell": 1}, "mean_difference": -0.08, "mean_absolute_difference_as_percent_of_the_mean_size": 33.8, "mean_absolute_difference_in_changes_between_members_as_percent_of_their_mean_size": 35.3}, "rev-vdW-DF2 against r²SCAN+rVV10": {"on_each_member's_sign": {"agree": 3, "disagree": 0}, "on_each_pair's_order": {"agree": 2, "disagree": 0, "too_close_to_tell": 1}, "mean_difference": 0.0533, "mean_absolute_difference_as_percent_of_the_mean_size": 22.5, "mean_absolute_difference_in_changes_between_members_as_percent_of_their_mean_size": 11.8}, "RPBE against r²SCAN+rVV10": {"on_each_member's_sign": {"agree": 0, "disagree": 3}, "on_each_pair's_order": {"agree": 2, "disagree": 0, "too_close_to_tell": 1}, "mean_difference": 0.53, "mean_absolute_difference_as_percent_of_the_mean_size": 223.9, "mean_absolute_difference_in_changes_between_members_as_percent_of_their_mean_size": 73.5}}}, {"quantity": "the adsorption energy, in eV", "methods_and_checks": ["Plane-wave PAW DFT on slabs in the DFT code, with no zero-point terms. A learned potential proposed the structures, r²SCAN+rVV10 converged them, and any other method is a single point on those. This sort of step missed our check against measurements. Against 3 measured activation energies of hydrides' and HCl's sticking on Si(001) and Ge(001), with zero-point terms added and the lowest of our mechanisms for each, r²SCAN+rVV10 was off by 0.33 eV on average (98% of their mean size), and too low in each. On the same structures the error was 0.26 eV (77%) in HSE06-D3(BJ), 0.21 eV (62%) in rev-vdW-DF2, 0.19 eV (57%) in RPBE. An apparent activation energy of sticking is only a rough measure of the saddle's energy from the gas. RPBE has no dispersion term, so can put a state that dispersion binds, as it does a large adsorbed molecule, far too high. The methods' agreement is therefore also counted without it."], "members": [{"member": "at facing atoms of two dimer rows (bare Si and bare Si)", "note": "Its own record lists a doubt.", "r²SCAN+rVV10": -0.48, "HSE06-D3(BJ)": -0.61, "rev-vdW-DF2": -0.42, "RPBE": 0.12}, {"member": "at neighbouring atoms of two dimers in one row (bare Si and bare Si)", "note": "Its own record lists a doubt.", "r²SCAN+rVV10": -0.45, "HSE06-D3(BJ)": -0.54, "rev-vdW-DF2": -0.4, "RPBE": -0.04}, {"member": "at the two atoms of one dimer (bare Si and bare Si)", "r²SCAN+rVV10": -0.45, "HSE06-D3(BJ)": -0.54, "rev-vdW-DF2": -0.4, "RPBE": -0.04}], "agreement": {"margin": 0.03, "all methods but RPBE": {"on_each_member's_sign": {"agree": 3, "disagree": 0}, "on_each_pair's_order": {"agree": 0, "disagree": 0, "too_close_to_tell": 3}}, "all methods": {"on_each_member's_sign": {"agree": 2, "disagree": 1}, "on_each_pair's_order": {"agree": 0, "disagree": 2, "too_close_to_tell": 1}}, "HSE06-D3(BJ) against r²SCAN+rVV10": {"on_each_member's_sign": {"agree": 3, "disagree": 0}, "on_each_pair's_order": {"agree": 0, "disagree": 0, "too_close_to_tell": 3}, "mean_difference": -0.103, "mean_absolute_difference_as_percent_of_the_mean_size": 22.5, "mean_absolute_difference_in_changes_between_members_as_percent_of_their_mean_size": null}, "rev-vdW-DF2 against r²SCAN+rVV10": {"on_each_member's_sign": {"agree": 3, "disagree": 0}, "on_each_pair's_order": {"agree": 0, "disagree": 0, "too_close_to_tell": 3}, "mean_difference": 0.0533, "mean_absolute_difference_as_percent_of_the_mean_size": 11.6, "mean_absolute_difference_in_changes_between_members_as_percent_of_their_mean_size": null}, "RPBE against r²SCAN+rVV10": {"on_each_member's_sign": {"agree": 2, "disagree": 1}, "on_each_pair's_order": {"agree": 0, "disagree": 0, "too_close_to_tell": 3}, "mean_difference": 0.473, "mean_absolute_difference_as_percent_of_the_mean_size": 102.9, "mean_absolute_difference_in_changes_between_members_as_percent_of_their_mean_size": null}}}, {"quantity": "the reaction energy, in eV", "methods_and_checks": ["Plane-wave PAW DFT on slabs in the DFT code, with no zero-point terms. A learned potential proposed the structures, r²SCAN+rVV10 converged them, and any other method is a single point on those. This sort of step missed our check against measurements. Against 3 measured activation energies of hydrides' and HCl's sticking on Si(001) and Ge(001), with zero-point terms added and the lowest of our mechanisms for each, r²SCAN+rVV10 was off by 0.33 eV on average (98% of their mean size), and too low in each. On the same structures the error was 0.26 eV (77%) in HSE06-D3(BJ), 0.21 eV (62%) in rev-vdW-DF2, 0.19 eV (57%) in RPBE. An apparent activation energy of sticking is only a rough measure of the saddle's energy from the gas. RPBE has no dispersion term, so can put a state that dispersion binds, as it does a large adsorbed molecule, far too high. The methods' agreement is therefore also counted without it."], "members": [{"member": "at facing atoms of two dimer rows (bare Si and bare Si)", "note": "Its own record lists a doubt.", "r²SCAN+rVV10": -2.18, "HSE06-D3(BJ)": -2.16, "rev-vdW-DF2": -1.75, "RPBE": -1.38}, {"member": "at neighbouring atoms of two dimers in one row (bare Si and bare Si)", "note": "Its own record lists a doubt.", "r²SCAN+rVV10": -2.28, "HSE06-D3(BJ)": -2.29, "rev-vdW-DF2": -1.86, "RPBE": -1.48}, {"member": "at the two atoms of one dimer (bare Si and bare Si)", "r²SCAN+rVV10": -2.36, "HSE06-D3(BJ)": -2.41, "rev-vdW-DF2": -2.13, "RPBE": -1.77}], "agreement": {"margin": 0.03, "all methods but RPBE": {"on_each_member's_sign": {"agree": 3, "disagree": 0}, "on_each_pair's_order": {"agree": 3, "disagree": 0}}, "all methods": {"on_each_member's_sign": {"agree": 3, "disagree": 0}, "on_each_pair's_order": {"agree": 3, "disagree": 0}}, "HSE06-D3(BJ) against r²SCAN+rVV10": {"on_each_member's_sign": {"agree": 3, "disagree": 0}, "on_each_pair's_order": {"agree": 3, "disagree": 0}, "mean_difference": -0.0133, "mean_absolute_difference_as_percent_of_the_mean_size": 1.2, "mean_absolute_difference_in_changes_between_members_as_percent_of_their_mean_size": 38.9}, "rev-vdW-DF2 against r²SCAN+rVV10": {"on_each_member's_sign": {"agree": 3, "disagree": 0}, "on_each_pair's_order": {"agree": 3, "disagree": 0}, "mean_difference": 0.36, "mean_absolute_difference_as_percent_of_the_mean_size": 15.8, "mean_absolute_difference_in_changes_between_members_as_percent_of_their_mean_size": 111.1}, "RPBE against r²SCAN+rVV10": {"on_each_member's_sign": {"agree": 3, "disagree": 0}, "on_each_pair's_order": {"agree": 3, "disagree": 0}, "mean_difference": 0.73, "mean_absolute_difference_as_percent_of_the_mean_size": 32.1, "mean_absolute_difference_in_changes_between_members_as_percent_of_their_mean_size": 116.7}}}]}